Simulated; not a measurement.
{"formula": "Ag2HgGeTe3Se", "space_group": "Cm", "property": "piezoelectric response", "method": {"name": "r²SCAN+rVV10, from the Berry phases and stresses of strained cells, the Born charges and the vibrations at Γ, at 0 K, with the response to a field in r²SCAN", "program": "dft", "known_error": "In our tests of r²SCAN on three crystals like wurtzite, d₃₃ was 2 to 20% from the measured one, and a soft crystal's coefficients, or those whose electrons' and atoms' parts largely cancel, can be much further off."}, "notes": ["The coefficients are the independent ones of one domain, in Voigt's notation, with x along a and y in the plane of a and b. e is for a held strain, and d for a free crystal.", "The values leave out spin–orbit coupling.", "The remaining notes are on the crystal's structure and ground state.", "The ground state's two gaps alone don't show whether spin–orbit coupling has inverted the bands.", "r²SCAN+rVV10 puts Cu's and Ag's filled d levels too high, so such a compound's gap is typically 0.6 to 1.1 eV too narrow, and can close.", "With spin–orbit coupling a gap in r²SCAN+rVV10 is usually too narrow, unless the bands are inverted, so it needn't be nearer the real one than the gap without."], "caution": "Some of these results are doubtful; see the notes after them.", "structure": {"cell": {"a": 8.814, "b": 8.83, "c": 7.515, "beta": 125.11}, "sites": [["Ag", "4b", 0, 0.2282, 0], ["Hg", "2a", 0.5667, 0, 0.4969], ["Ge", "2a", 0.0344, 0, 0.4705], ["Te", "2a", 0.6693, 0, 0.2061], ["Te", "4b", 0.1261, 0.2315, 0.7309], ["Se", "2a", 0.1574, 0, 0.2616]], "relaxed_in": "r²SCAN+rVV10", "starting_structure": "a calculated one from the Open Quantum Materials Database"}, "values": {"largest_longitudinal_e_C_per_m2": null, "largest_longitudinal_d_pC_per_N": null, "largest_shear_d_pC_per_N": null, "size_of_hydrostatic_d_pC_per_N": null, "largest_longitudinal_g_mV_m_per_N": null, "largest_thickness_coupling_k2_percent": null, "largest_shear_thickness_coupling_k2_percent": null, "largest_clamped_film_e31f_C_per_m2": null, "largest_harvesting_figure_GPa": null, "e_C_per_m2": null, "d_pC_per_N": null}, "ground_state": {"method": "r²SCAN+rVV10", "program": "dft", "energy_above_hull_meV_per_atom": 27, "magnetic_order": "none"}, "notes_on_the_results": {"notes": ["The numbers that follow are only as calculated, and are too unsure to count as results. In r²SCAN+rVV10 the least direct gap is only 0.16 eV, under our limit of 0.3 eV, below which the response to a field may not be converged.", "Piezoelectric stress coefficients, with x along a and y in the plane of a and b: e₁₁ = 0.67, e₁₂ = −0.59, e₁₃ = −0.22, e₁₅ = −0.10, e₂₄ = 0.11, e₂₆ = 0.06, e₃₁ = 0.07, e₃₂ = −0.12, e₃₃ = −0.27 and e₃₅ = 0.12 C/m².", "Elastic constants, with the atoms free and no field: C₁₁ = 53.3, C₁₂ = 28.6, C₁₃ = 37.1, C₂₂ = 59.1, C₂₃ = 29.8, C₃₃ = 44.4, C₄₄ = 16.0, C₅₅ = 20.4, C₆₆ = 8.2, C₁₅ = −0.4, C₂₅ = 2.7, C₃₅ = 0.8 and C₄₆ = −0.4 GPa.", "The longitudinal e is largest in size along (x, y, z) = (−1.00, 0.00, 0.07), at −0.68 C/m². Of that, +0.07 comes from the electrons with the atoms held, and −0.75 from the atoms' shifts.", "A plate's most nearly longitudinal thickness vibration has a coupling k² of up to 5.1%, with the plate's normal along (x, y, z) = (−1.00, 0.00, 0.06). Along it, the static permittivity with the cell held is 18.2, and the stiffness against stretching is 54 GPa. A shear thickness vibration's k² is up to 15.9%, with the normal along (x, y, z) = (0.71, 0.00, 0.70). Its motion is along (x, y, z) = (−0.68, 0.00, 0.73), with an e of 0.43 C/m² in size and a stiffness at zero field of 5.9 GPa. The static permittivity along that normal is 18.9.", "In a film that its substrate holds in the plane, the transverse coefficient e₃₁,f, which is the charge on its faces for a stretch in the plane, is up to 0.94 C/m² in size, with the film's normal along a. With that normal, e₃₁,f is −0.94 C/m² for a stretch along (x, y, z) = (0.00, 1.00, 0.00), against −0.68 for one across that. Of the −0.94, −0.21 comes from the electrons with the atoms held, and −0.73 from the atoms' shifts, to which the vibration at 23 cm⁻¹ (58% Hg, 21% Ag and 19% Te, by kinetic energy) gives −0.51. The harvesting figure e₃₁,f²/ε is up to 5.2 GPa, with the normal along (x, y, z) = (−1.00, 0.00, 0.05), where the film's relative permittivity is 19.2.", "In size, the largest longitudinal d is 41.1 pC/N, along (x, y, z) = (1.00, 0.00, 0.07). The largest voltage coefficient g of a plate with electrodes on its faces, which is d over the free crystal's permittivity, both along its normal, is 198 mV m/N, along a. The largest shear coefficient of any cut is 71.4 pC/N in size, with the field along (x, y, z) = (0.75, 0.00, 0.67), and the shear in a plane that contains the field. The hydrostatic coefficient is too unsure to count as a result, since a small error in the forces would change it by more than a quarter.", "Those oversensitive figures came out as follows: the hydrostatic coefficient 5.1 pC/N.", "The remaining notes are on the crystal's structure and ground state.", "The crystal's relaxation moved far from the starting structure."]}, "run_times": {"this_property": ["r²SCAN+rVV10 finite-difference Γ-point phonons with their ground state (8 atoms, 180 k-points): 4.4 min on 16 vCPUs (AMD EPYC).", "r²SCAN DFPT permittivity and Born charges with their ground state (8 atoms, 180 k-points, 9×9×9 k-mesh for the density and further k-points of its own for the field's response): 3.2 min on 16 vCPUs (AMD EPYC).", "r²SCAN+rVV10 single point with Berry-phase polarisation, 9 runs (8 atoms, 384 k-points): 79 s to 2.2 min each on 16 vCPUs (AMD EPYC), summing to 16 min.", "Together these used 6.4 vCPU-hours."]}}